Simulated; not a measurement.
{"fragment": "ZrCp2Cl2", "formula": "ZrC10H10Cl2", "abbreviations": {"Cp": "cyclopentadienyl, C5H5"}, "face": "ZrSi₂(021)", "about": "Part of a network of reactions for the thermal atomic layer deposition of ZrSi2 on itself. The slab was cut from the crystal at rev-vdW-DF2's lattice (a = 3.698, b = 14.789, c = 3.674 Å), and is 8.9 Å thick, with its lowest 56% of atoms held and Si outermost. In rev-vdW-DF2 it had the lowest surface energy, by only 2.8%, of 36 endings of 9 low-index faces that aren't polar, each in its smallest cell, at chemical potentials midway between those of the film's equilibria with its two neighbouring solids. In rev-vdW-DF2's tests of this slab with Cl, CO and an adatom, a finer k-mesh than the energies' moved an energy of adsorption by up to 0.02 eV (1.3%), a wider cell (where the site was the same) by 0.03 eV (2.3%), and more held layers by 0.10 eV (7.1%), where the percentages are of those energies' mean size. By rev-vdW-DF2's static energies this ending would take up more Si even at the film's Si-poor limit, so a lone fragment here binds to a face that would probably be partly covered.", "method": "Plane-wave PAW DFT. rev-vdW-DF2 made the structures and vibrations, from starts that learned potentials proposed, and r²SCAN+rVV10, optB88-vdW and RPBE are single points on those structures. optB88-vdW is close kin to rev-vdW-DF2, so their agreement shows little, and RPBE has no dispersion, so it binds large fragments too weakly. A star marks what is adsorbed. Each fragment is alone in its cell on a clean face, where a film that grows is crowded and rough. Energies are electronic, with no zero-point energy unless they say so. The slab is Zr30Si60, with its lowest 50 atoms held, in a cell of 1.53 nm² by 27.5 Å, with a dipole correction. Its k-mesh is 2×2 shifted for structures and 2×2 shifted for energies, which are extrapolated from a Gaussian smearing of 0.2 eV. Each energy had a search for lower electronic states. rev-vdW-DF2's also tested for a magnet, and the other methods have spin only where it found one. Free molecules and solids were relaxed in rev-vdW-DF2 too, in cells and meshes of their own, and each method has one cutoff for them and the slab. Atoms count as bonded within 1.22 times the sum of their covalent radii plus 0.1 Å, and hollows of different stacking aren't told apart. Wavenumbers are with the slab held still, so by the reduced mass the stretch of a bond to one of its atoms is too low, by up to about half where that atom is much the lighter.", "search": "The learned potential PET-MAD relaxed 112 starts, which were made by bringing the free molecule down onto the face, so a form that lies behind a barrier isn't among them. It then tried 96 changes to the lowest. Another learned potential relaxed 144 more starts. DFT relaxed 4 of the proposed structures.", "known_errors": ["Against 9 binding energies of H, O and small molecules on Ru, Rh and Ir, derived from measurements, the mean absolute error was 0.33 eV (29% of the mean size) in rev-vdW-DF2, 0.49 (43%) in r²SCAN+rVV10, 0.33 (29%) in optB88-vdW and 0.29 (25%) in RPBE. In rev-vdW-DF2, all of them were too strong. RPBE's error is mostly that of NH₃ and two alkanes, which it binds too weakly or not at all. In rev-vdW-DF2, 7 differences between them of over 0.2 eV (0.61 on average) were 25% off, and 100% had the right sign. So rev-vdW-DF2 missed our pass mark (0.2 eV and 25%, with differences under 50% off and 85% right in sign). Trends between faces are barely tested. No measured case had a halogen, a precursor or a large ligand, or was on Mo or a compound.", "In all 26 whole reactions that were checked against tabulated enthalpies (of metal halides, carbonyls and RuO₄), all four methods put the way from the gaseous precursor to the film too far uphill, by a mean 1.6 to 1.9 eV a molecule (47% to 57% of the mean size). Their spread doesn't show this error, and how it's shared among the steps is unknown.", "A random 75 early fragments were searched again, about three times as hard and from another seed. In rev-vdW-DF2 that found a state over 0.1 eV lower (3% of a mean formation energy) in 6 of them, by at most 0.8 eV. The larger ones among them had had about 50 to 65 starts on PET-MAD, where later ones have 112."], "adsorption_energy_eV": {"reaction": "ZrCp2Cl2(g) → ZrCp2Cl2*", "rev-vdW-DF2": -1.1, "r²SCAN+rVV10": -1.09, "optB88-vdW": -1.2, "RPBE": 0.76, "range": "1.96 eV, 189% of their mean size (0.11 eV without RPBE)", "signs": "differ, but only by RPBE's"}, "formation_energy_eV": {"reaction": "Zr(solid) + 10 CH4(g) + 2 HCl(g) → ZrCp2Cl2* + 16 H2(g)", "rev-vdW-DF2": 5.44, "r²SCAN+rVV10": 6.52, "optB88-vdW": 5.09, "RPBE": 9.03, "range": "3.94 eV, 60% of their mean size (1.43 eV without RPBE)", "signs": "agree"}, "desorption": {"about": "Whole, by detailed balance with an ideal gas, assuming that every collision sticks with no barrier, on 15 sites a nm². It may react sooner. The adsorbate's atoms vibrate harmonically on a rigid slab, with imaginary modes and those under 50 cm⁻¹ raised to that, which understates the entropy of what is loosely bound.", "°C": [200, 300, 400], "rev-vdW-DF2_zero_point_change_on_adsorbing_eV": 0.01, "free_energy_of_adsorption_at_10_Pa_eV": {"rev-vdW-DF2": [0.32, 0.61, 0.89], "r²SCAN+rVV10": [0.32, 0.61, 0.89], "optB88-vdW": [0.22, 0.5, 0.78]}, "log10_rate_constant_per_s": {"rev-vdW-DF2": [7.1, 9.0, 10.2], "r²SCAN+rVV10": [7.1, 9.0, 10.2], "optB88-vdW": [6.0, 8.0, 9.4], "range": [1.1, 1.0, 0.8]}, "unbound_at_this_structure_or_too_weakly_bound_for_a_rate_in": ["RPBE"]}, "in_rev-vdW-DF2": {"bonded": "Zr to 1 Si; Cl to 1 Zr (×2)", "bonds_to_the_slab_Å": {"Zr1–Si(s)": [3.06], "Cl22–Zr(s)": [2.82], "Cl23–Zr(s)": [2.71]}, "own_bonds_Å": {"Zr1–C2": 2.53, "Zr1–C4": 2.56, "C2–C4": 1.42, "Zr1–C6": 2.56, "C4–C6": 1.41, "Zr1–C8": 2.56, "C6–C8": 1.43, "Zr1–C10": 2.57, "C2–C10": 1.42, "C8–C10": 1.41, "Zr1–C12": 2.59, "Zr1–C14": 2.56, "C12–C14": 1.41, "Zr1–C16": 2.49, "C14–C16": 1.42, "Zr1–C18": 2.5, "C16–C18": 1.43, "Zr1–C20": 2.55, "C12–C20": 1.42, "C18–C20": 1.41, "Zr1–Cl22": 2.6, "Zr1–Cl23": 2.59}, "bader_charge_e": -0.26, "bader_charges_e": {"Zr1": 1.95, "C2": -0.16, "C4": -0.12, "C6": -0.14, "C8": -0.15, "C10": -0.12, "C12": -0.14, "C14": -0.12, "C16": -0.16, "C18": -0.15, "C20": -0.13, "Cl22": -0.69, "Cl23": -0.69}, "work_function_eV": {"clean": 4.93, "with_it": 3.95}, "d_band_centre_of_the_bonded_atoms_when_clean_eV": 1.3, "largest_move_of_a_slab_atom_Å": 0.16, "wavenumbers_cm-1": "31 39 45 53 66 73 83 110 145 157 168 171 195 224 230 250 265 274 301 306 328 591 592 594 598 776 790 796 798 814 818 830 831 833 834 895 901 902 907 1000 1003 1005 1013 1043 1052 1057 1060 1129 1130 1243 1249 1360 1363 1367 1368 1424 1425 1432 1443 3106 3111 3128 3130 3140 3141 3144 3146 3157 3159", "poses_and_their_eV_above_it_on_the_structures_mesh": [["Zr to 1 Si; Cl to 1 Zr (×2)", 0.0], ["Cl to 1 Si and 1 Zr", 0.25], ["Cl to 1 Zr (×2)", 0.25]], "structure_Å": "Zr1 0.00 0.00 2.64; C2 -1.51 1.21 4.26; H3 -2.34 0.65 4.69; C4 -0.21 1.36 4.80; H5 0.16 0.92 5.72; C6 0.55 2.15 3.91; H7 1.60 2.41 4.02; C8 -0.30 2.54 2.83; H9 -0.01 3.15 1.98; C10 -1.58 1.99 3.07; H11 -2.44 2.10 2.42; C12 0.52 -2.53 2.51; H13 0.45 -3.11 1.59; C14 1.68 -1.90 3.01; H15 2.64 -1.85 2.50; C16 1.36 -1.31 4.26; H17 2.04 -0.75 4.89; C18 -0.01 -1.61 4.54; H19 -0.56 -1.34 5.44; C20 -0.53 -2.36 3.46; H21 -1.54 -2.73 3.36; Cl22 -2.32 -0.56 1.60; Cl23 2.25 0.88 1.72; Si(s) 0.18 -0.55 -0.36; Zr(s) -2.55 -0.80 -1.19; Zr(s) 2.04 1.52 -0.90"}, "run_times": ["a search for a fragment's poses with the learned potential PET-MAD (113 atoms): 1,289 s on 16 vCPUs (Intel Xeon).", "relaxations with a learned potential, and not DFT (113 atoms): 32 s on one shared H100.", "rev-vdW-DF2 relaxation of a slab, 5 runs (90 to 113 atoms): 52 to 1,638 s each on 16 vCPUs (AMD EPYC, Intel Xeon).", "rev-vdW-DF2 single point on a slab, with a search for lower electronic states, 3 runs (90 to 113 atoms): 38 to 478 s each on 16 vCPUs (AMD EPYC, Intel Xeon).", "r²SCAN+rVV10 single point on a slab, with a search for lower electronic states, 2 runs (90 to 113 atoms): 129 to 151 s each on 16 vCPUs (AMD EPYC, Intel Xeon).", "optB88-vdW single point on a slab, with a search for lower electronic states, 2 runs (90 to 113 atoms): 42 to 60 s each on 16 vCPUs (Intel Xeon).", "RPBE single point on a slab, with a search for lower electronic states, 2 runs (90 to 113 atoms): 26 to 39 s each on 16 vCPUs (AMD EPYC).", "rev-vdW-DF2 force constants of an adsorbate by finite differences in the DFT code, 4 runs (113 atoms): 523 to 961 s each on 16 vCPUs (AMD EPYC, Intel Xeon)."]}